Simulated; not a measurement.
{"formula": "PbCO3", "space_group": "Pnma", "property": "relaxed structure and ground state", "method": {"name": "RPBE", "program": "dft", "in_general": "The crystal is relaxed with density functional theory in a plane-wave PAW code, using RPBE, a GGA functional, with spin. DFT starts from a learned potential's guess (PET-MAD or PET-OMat) where that lies near the starting structure, and from the starting structure too where the guess goes far. A few collinear magnetic orders are tried wherever a moment survives, and the relaxation keeps the starting symmetry unless such an order lowers it. All this is at 0 K, for perfectly ordered crystals, without zero-point energy, spin–orbit coupling, a Hubbard U or long-range dispersion forces.", "caveats": ["Spin–orbit coupling, which is left out, may narrow this gap. In our tests on 186 insulators with lead, pooled over methods from PBE and r²SCAN to hybrids and G₀W₀, it took 0.3 eV off the gap in the median, and up to 1.4."]}, "values": {"volume_Å3_per_atom": 15.3, "density_g_per_cm3": 5.8, "formation_energy_eV_per_atom": -1.294, "band_gap_eV": 3.41, "least_direct_gap_eV": 3.41, "magnetic_order": "none"}, "structure": {"cell": {"a": 6.644, "b": 5.322, "c": 8.656}, "sites": [["Pb", "4c", 0.2652, 0.25, 0.0854], ["C", "4c", 0.0857, 0.25, 0.7227], ["O", "4c", 0.0946, 0.25, 0.5709], ["O", "8d", 0.0865, 0.0376, 0.7966]], "relaxed_in": "RPBE", "starting_structure": "a measured one from the Crystallography Open Database", "before_relaxation": {"space_group": "Pnma", "cell": {"a": 6.141, "b": 5.179, "c": 8.492}, "sites": [["Pb", "4c", 0.2456, 0.25, 0.083], ["C", "4c", 0.0872, 0.25, 0.7378], ["O", "4c", 0.0965, 0.25, 0.587], ["O", "8d", 0.0889, 0.0356, 0.814]]}}, "measured": ["Measured at an unlisted temperature: a = 6.141 Å, b = 5.179 Å and c = 8.492 Å (Chevrier et al., Zeitschrift für Kristallographie, 1992; COD 9008411). The relaxed volume is 13.3% larger. In the measured cell, the relaxed fractional coordinates put every atom within 0.15 Å of its measured place."], "notes_on_the_results": {"notes": ["Relaxed PbCO₃: space group Pnma, 20 atoms in the primitive cell, 15.30 Å³ per atom, 5.80 g/cm³", "Neighbours: Pb has 9 O at 2.57 to 2.99 Å. C has 3 O (2 at 1.30 and 1 at 1.31 Å). O1 has 1 C at 1.31 Å and 3 Pb (1 at 2.57 and 2 at 2.82 Å). O2 has 1 C at 1.30 Å and 3 Pb (1 at 2.58, 1 at 2.97 and 1 at 2.99 Å). The shortest Pb–C distance is 3.08 Å.", "The strongest bonds, judged by their lengths, form chains, and the shortest contact between those is Pb–O at 2.97 Å.", "Formation energy: −1.294 eV per atom, from fcc Pb (space group Fm-3m), graphite (space group P6_3/mmc) and O₂ molecules.", "Magnetism: no moments survive from a start with parallel spins.", "Band gap (RPBE): 3.41 eV, direct, at Γ. Spin–orbit coupling, which is left out, may narrow this gap. In our tests on 186 insulators with lead, pooled over methods from PBE and r²SCAN to hybrids and G₀W₀, it took 0.3 eV off the gap in the median, and up to 1.4."]}, "run_times": {"this_calculation": ["RPBE single point (20 atoms, 36 k-points, spin-polarised): 13 s on 4 vCPUs (Intel Xeon).", "RPBE relaxation, 2 runs (20 atoms, 36 k-points): 11 s (2 steps) and 25 s (13 steps) on 4 vCPUs (Intel Xeon).", "RPBE relaxation (20 atoms, 120 k-points, 2 steps): 7 s on 16 vCPUs (Intel Xeon).", "RPBE single point with band energies (20 atoms, 36 k-points, bands at 72 k-points): 7 s on 16 vCPUs (Intel Xeon).", "RPBE single point with band energies (20 atoms, 36 k-points, bands at 11 k-points): 10 s on 4 vCPUs (Intel Xeon).", "Together these used 7.7 vCPU-minutes."]}}